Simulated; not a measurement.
{"formula": "Mg14MnCrO16", "space_group": "Pmmm", "property": "electric field gradients and quadrupole couplings", "method": {"name": "r²SCAN+U (U = 1.7 eV on Mn and 1 eV on Cr)", "program": "dft", "known_error": "In our tests on 74 crystals, none a known magnet or with a U, 83 quadrupole couplings lay typically 10% from the measured ones, but small ones can be far off, and in four salts with nearly degenerate d orbitals Fe's Mössbauer splittings were mostly 1.6 to 3 times too large."}, "notes": ["The gradients are for atoms at rest. Vzz is the tensor's principal value of largest size. A coupling is the size of eQVzz/h, for the isotope's tabulated quadrupole moment Q (Stone, IAEA, INDC(NDS)-0833, 2021). A site's number counts its element's sites in the structure's order.", "The gradients are those of the magnetic state, whose order, uneven filling of the orbitals or slight distortion can give a site a gradient or an asymmetry that the structure's symmetry forbids. Where it makes a site's atoms differ, the largest is given. An NQR line leaves out the hyperfine field of that order, which would split it.", "The remaining notes are on the crystal's structure and ground state.", "In our tests on oxides, the gap in r²SCAN with a U missed measured ones by 0.5 eV on average, and was about as often too wide as too narrow.", "r²SCAN+U can choose the wrong magnetic order, or give one to a crystal that really has none."], "caution": "Some of these results are doubtful; see the notes after them.", "values": {"sites": {"Mg1": {"Vzz_1e21_V_per_m2": 0.25, "asymmetry": 0.99, "isotope": "25Mg", "quadrupole_coupling_size_MHz": 1.21, "highest_NQR_line_MHz": 0.32}, "Mg2": {"Vzz_1e21_V_per_m2": -1.56, "asymmetry": 0.2, "isotope": "25Mg", "quadrupole_coupling_size_MHz": 7.49, "highest_NQR_line_MHz": 2.23}, "Mg3": {"Vzz_1e21_V_per_m2": 0.6, "asymmetry": 0.17, "isotope": "25Mg", "quadrupole_coupling_size_MHz": 2.89, "highest_NQR_line_MHz": 0.863}, "Mg4": {"Vzz_1e21_V_per_m2": -0.128, "asymmetry": 0.75, "isotope": "25Mg", "quadrupole_coupling_size_MHz": 0.614, "highest_NQR_line_MHz": 0.169}, "Mg5": {"Vzz_1e21_V_per_m2": 0.47, "asymmetry": 0.33, "isotope": "25Mg", "quadrupole_coupling_size_MHz": 2.25, "highest_NQR_line_MHz": 0.661}, "Mg6": {"Vzz_1e21_V_per_m2": 0.43, "asymmetry": 0.18, "isotope": "25Mg", "quadrupole_coupling_size_MHz": 2.08, "highest_NQR_line_MHz": 0.618}, "Mg7": {"Vzz_1e21_V_per_m2": 0.47, "asymmetry": 0.31, "isotope": "25Mg", "quadrupole_coupling_size_MHz": 2.27, "highest_NQR_line_MHz": 0.668}, "Mn": {"Vzz_1e21_V_per_m2": -2.53, "asymmetry": 0.12, "Vzz_axis": "along a (towards a neighbouring O)", "isotope": "55Mn", "quadrupole_coupling_size_MHz": 20.2, "highest_NQR_line_MHz": 6.03}, "Cr": {"Vzz_1e21_V_per_m2": -7.57, "asymmetry": 0.9, "isotope": "53Cr", "quadrupole_coupling_size_MHz": 27.5, "highest_NQR_line_MHz": 15.5}, "O1": {"Vzz_1e21_V_per_m2": -0.41, "asymmetry": 0.3, "isotope": "17O", "quadrupole_coupling_size_MHz": 0.255, "highest_NQR_line_MHz": 0.075}, "O2": {"Vzz_1e21_V_per_m2": 1.15, "asymmetry": 0.04, "isotope": "17O", "quadrupole_coupling_size_MHz": 0.712, "highest_NQR_line_MHz": 0.214}, "O3": {"Vzz_1e21_V_per_m2": 0.72, "asymmetry": 0.91, "isotope": "17O", "quadrupole_coupling_size_MHz": 0.444, "highest_NQR_line_MHz": 0.119}, "O4": {"Vzz_1e21_V_per_m2": 2.33, "asymmetry": 0.4, "isotope": "17O", "quadrupole_coupling_size_MHz": 1.44, "highest_NQR_line_MHz": 0.421}, "O5": {"Vzz_1e21_V_per_m2": -0.59, "asymmetry": 0.6, "isotope": "17O", "quadrupole_coupling_size_MHz": 0.368, "highest_NQR_line_MHz": 0.104}, "O6": {"Vzz_1e21_V_per_m2": 2.27, "asymmetry": 0.24, "isotope": "17O", "quadrupole_coupling_size_MHz": 1.4, "highest_NQR_line_MHz": 0.417}, "O7": {"Vzz_1e21_V_per_m2": 0.52, "asymmetry": 0.29, "isotope": "17O", "quadrupole_coupling_size_MHz": 0.323, "highest_NQR_line_MHz": 0.095}, "O8": {"Vzz_1e21_V_per_m2": -0.55, "asymmetry": 0.18, "isotope": "17O", "quadrupole_coupling_size_MHz": 0.343, "highest_NQR_line_MHz": 0.102}, "O9": {"Vzz_1e21_V_per_m2": 0.28, "asymmetry": 0.24, "isotope": "17O", "quadrupole_coupling_size_MHz": 0.176, "highest_NQR_line_MHz": 0.052}}}, "structure": {"cell": {"a": 4.22, "b": 8.42, "c": 8.57}, "sites": [["Mg", "1a", 0, 0, 0], ["Mg", "1e", 0, 0.5, 0], ["Mg", "2o", 0.5, 0.2501, 0], ["Mg", "2p", 0.5, 0.2518, 0.5], ["Mg", "2s", 0.5, 0, 0.2474], ["Mg", "2t", 0.5, 0.5, 0.2461], ["Mg", "4u", 0, 0.252, 0.2464], ["Mn", "1c", 0, 0, 0.5], ["Cr", "1g", 0, 0.5, 0.5], ["O", "1b", 0.5, 0, 0], ["O", "1d", 0.5, 0, 0.5], ["O", "1f", 0.5, 0.5, 0], ["O", "1h", 0.5, 0.5, 0.5], ["O", "2m", 0, 0.2478, 0], ["O", "2n", 0, 0.257, 0.5], ["O", "2q", 0, 0, 0.2438], ["O", "2r", 0, 0.5, 0.2346], ["O", "4v", 0.5, 0.2498, 0.2512]], "relaxed_in": "r²SCAN+U (U = 1.7 eV on Mn and 1 eV on Cr)", "starting_structure": "a calculated one from the Materials Project"}, "ground_state": {"method": "r²SCAN+U", "program": "dft", "energy_above_hull_meV_per_atom": 47, "magnetic_order": "antiferromagnetic"}, "notes_on_the_results": {"notes": ["By Löwdin's projections, Mn's d orbitals hold 5.31 electrons, and dxy + dx²−y² − (dxz + dyz)/2 − dz² is −0.02, with z along the axis of Vzz. These counts move charge from anions to cations, so they compare only between sites with like neighbours, and to about 0.03 electron. A positive imbalance makes Vzz more positive, but uneven p orbitals, which aren't counted, often outweigh it.", "Where the asymmetry is near 1, Vzz's sign and axis say little.", "The remaining notes are on the crystal's structure and ground state.", "The lowest calculated mixture of competing phases rests on the fitted energy of Mn, with which that metal's compounds are usually off by 0.1 eV for each of its atoms, and seldom by over 0.3. Alloys and other metal-rich compounds of Mn are left out in r²SCAN+U, and one of them might lower the mixture.", "In rougher runs, whose k-points may differ, another magnetic order lies only 0.2 meV per Mn or Cr atom below the one that is given, and has a gap in r²SCAN+U that is about 0.5 eV narrower.", "The electrons with a U may settle in several states, and this is the lowest that a search found in this cell."]}, "run_times": {"this_property": ["r²SCAN+U single point with electric field gradients (64 atoms, 96 k-points, spin-polarised): 58 s on 16 vCPUs (AMD EPYC).", "r²SCAN+U single point (64 atoms, 96 k-points, spin-polarised): 99 s on 16 vCPUs (AMD EPYC).", "Together these used 42 vCPU-minutes."]}}